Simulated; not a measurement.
{"formula": "CsPbMgCl6", "space_group": "P312", "property": "effective masses", "method": {"name": "r²SCAN+rVV10 without spin–orbit coupling or phonons, as the bare bands' conductivity masses, averaged over each edge's carriers at 300 K", "program": "The DFT code and BoltzTraP2 26.3.1"}, "notes": ["A carrier's mass is the harmonic mean over directions.", "The distance to the next band is the least at one k-point, among the states within 0.1 eV of the edge.", "The moments are held in their order, which a real crystal may have lost at 300 K. Another order, even of nearly the same energy, can halve or double a heavy mass.", "Values are capped at 50 mₑ. A heavier mass is only rough, and the interpolation's noise can make it far too light.", "The remaining notes are on the crystal's structure and ground state.", "r²SCAN+rVV10 can choose the wrong magnetic order, or give one to a crystal that really has none."], "caution": "Some of these results are doubtful; see the notes after them.", "structure": {"cell": {"a": 6.752, "c": 7.677}, "sites": [["Cs", "1a", 0, 0, 0], ["Pb", "1d", "1/3", "2/3", 0.5], ["Mg", "1f", "2/3", "1/3", 0.5], ["Cl", "6l", 0.382, 0.0226, 0.3054]], "relaxed_in": "r²SCAN+rVV10", "starting_structure": "a calculated one from the Alexandria database"}, "values": {"electron_mass_mₑ": 3.3, "electron_masses_by_direction_mₑ": {"in the ab plane": 2.2, "along c": "over 50"}, "electron_density_of_states_mass_mₑ": 2.6, "effective_density_of_conduction_states_at_300_K_per_cm3": 1e+20, "distance_to_the_next_conduction_band_of_its_spin_eV": 4.71, "hole_mass_mₑ": 30, "hole_masses_by_direction_mₑ": {"in the ab plane": 20, "along c": "over 50"}, "hole_density_of_states_mass_mₑ": 19, "effective_density_of_valence_states_at_300_K_per_cm3": 2.1e+21, "distance_to_the_next_valence_band_of_its_spin_eV": 1.17}, "ground_state": {"method": "r²SCAN+rVV10", "program": "dft", "energy_above_hull_meV_per_atom": 106, "magnetic_order": "antiferromagnetic", "kind_of_order_is_decided_in_this_method": false}, "notes_on_the_results": {"notes": ["Electrons: 2.19 mₑ in the ab plane and 150 along c, with a harmonic mean of 3.27. Their density-of-states mass, with all bands and valleys, is 2.59 mₑ. At the edge's own wavevector, the next band of its spin lies 4.73 eV higher. Among the states within 0.1 eV of the edge, that vertical distance falls to about 4.71 eV.", "Holes: 19.8 mₑ in the ab plane and 12000 along c, with a harmonic mean of 29.7. Their density-of-states mass, with all bands and valleys, is 19.2 mₑ. At the edge's own wavevector, the next band of its spin lies 1.29 eV lower. Among the states within 0.1 eV of the edge, that vertical distance falls to about 1.17 eV.", "The gap of these bands, 0.26 eV, is well under HSE06's, 0.76, so their edges may be other states than the real ones, or have other shapes.", "The magnetic cell is twice as large as the crystal's primitive cell. That folds the bands, so the next band can be the same one, brought from another wavevector.", "The remaining notes are on the crystal's structure and ground state.", "The magnetic order is undecided, since the lowest states are too close to rank with confidence.", "The gap depends on the order: in r²SCAN+rVV10 and on the same k-points, another state, with a net moment of 1.0 μB per formula unit, has a gap that is 0.10 eV narrower.", "In r²SCAN+rVV10, a gap as narrow as this crystal's is often half the real one, or less.", "By the formula's charges, its Pb has a partly filled s shell, so in the real crystal those ions may split into two valences, and have no moments. In our tests the lowest forms of BaBiO₃, SrBiO₃ and BiO₂ had two Bi sites and no moments."], "on_the_method": {"known_error": "We have no test on magnets or on bands as narrow as its electrons' and holes', whose masses depend strongly on the functional, and whose real carriers often hop as small polarons."}}, "run_times": {"this_property": ["r²SCAN+rVV10 single point with band energies, 5 runs (18 atoms, 75 k-points, spin-polarised): from 15 s (bands at 1 k-point) to 3.6 min (bands at 320 k-points) on 16 vCPUs, summing to 8.0 min.", "BoltzTraP2, band interpolation and Boltzmann transport (18 atoms, 4 bands, 45 irreducible k-points): 2 s on 4 vCPUs (Intel Xeon).", "Together these used 2.1 vCPU-hours."]}}